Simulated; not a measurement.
{"material": "amorphous As₂₀Te₈₀", "nominal_atomic_percent": {"As": 20.0, "Te": 80.0}, "how_its_cells_were_made": "A learned potential (a NEP) cooled 6 melts of about 100 atoms (starting temperature 1200 K) at 0.7 K/ps, under 0.3 GPa, and another, PET-MAD, annealed them. VASP, in r²SCAN+rVV10 without spin, then relaxed each glass's atoms and volume at 0 K. The melts were cooled under a load, which was chosen to bring six trial glasses near their measured densities. So fast a quench leaves more disorder than a real glass has, and the composition may really crystallise or unmix.", "cell": "Number 1 of 6. One cell's values scatter about the glass's.", "atoms_in_the_cell": {"As": 20, "Te": 80}, "structure": {"method": "A learned potential's quench, last relaxed in r²SCAN+rVV10 by our DFT code.", "cubic_cell_side_angstrom": 15.081, "positions_angstrom": {"As": [[13.44, 13.72, 2.47], [2.01, 0.45, 7.07], [8.27, 1.99, 5.13], [5.79, 1.86, 5.12], [8.35, 4.46, 4.91], [4.77, 9.55, 13.93], [12.55, 4.73, 4.51], [14.46, 3.68, 5.69], [1.01, 3.67, 13.09], [11.44, 12.53, 11.16], [0.39, 9.33, 6.28], [11.44, 3.86, 13.81], [0.54, 12.78, 4.92], [6.81, 8.16, 8.68], [7.99, 2.3, 14.12], [13.25, 7.82, 11.14], [14.15, 1.21, 5.4], [9.02, 10.03, 5.94], [11.01, 10.79, 9.47], [0.74, 1.25, 13.62]], "Te": [[10.67, 11.19, 2.16], [14.36, 2.87, 11.17], [11.71, 3.02, 2.67], [12.99, 0.13, 9.21], [7.68, 2.29, 11.51], [1.13, 5.42, 1.58], [5.28, 5.47, 1.81], [10.79, 1.25, 10.56], [11.29, 12.17, 7.23], [1.63, 0.39, 11.28], [5.69, 4.51, 5.19], [15.04, 12.57, 7.43], [5.7, 12.01, 5.15], [1.19, 6.88, 5.41], [6.52, 0.06, 13.99], [1.88, 10.56, 4.48], [11.98, 4.34, 11.24], [1.9, 6.83, 12.38], [3.88, 2.89, 11.55], [14.29, 4.25, 14.96], [9.51, 7.36, 2.47], [6.98, 9.78, 4.14], [5.57, 1.53, 2.48], [6.74, 4.48, 8.36], [5.71, 14.6, 9.85], [9.27, 13.93, 10.77], [11.69, 3.77, 6.87], [4.55, 8.9, 9.81], [0.26, 6.63, 10.05], [10.97, 13.68, 3.44], [4.03, 5.57, 10.93], [9.37, 7.44, 6.31], [14.26, 8.12, 13.57], [5.95, 6.44, 14.35], [13.09, 9.31, 5.06], [8.26, 1.34, 2.11], [10.23, 7.66, 13.34], [2.96, 6.36, 7.52], [10.79, 7.34, 8.66], [4.66, 12.24, 14.13], [4.41, 14.39, 7.43], [8.2, 2.19, 7.78], [2.7, 8.84, 0.4], [4.05, 12.53, 1.76], [13.81, 11.08, 14.26], [8.91, 4.43, 2.32], [9.1, 5.14, 13.97], [4.47, 2.99, 14.27], [7.64, 10.58, 8.1], [7.81, 13.8, 4.84], [14.53, 7.27, 2.76], [13.66, 10.45, 2.58], [2.81, 3.0, 6.84], [13.21, 6.59, 7.51], [1.66, 10.12, 10.96], [10.5, 1.43, 14.32], [2.75, 0.74, 0.15], [1.79, 3.58, 4.3], [3.92, 7.82, 2.61], [13.27, 13.96, 14.97], [11.62, 1.04, 6.05], [7.92, 10.83, 11.93], [7.64, 8.09, 11.33], [8.32, 4.89, 10.73], [6.85, 8.92, 0.28], [5.01, 12.01, 10.72], [8.93, 13.73, 7.46], [3.57, 10.06, 7.35], [7.85, 11.84, 1.46], [4.95, 7.79, 6.1], [10.55, 10.86, 13.01], [1.41, 13.23, 1.11], [14.42, 13.86, 11.2], [2.46, 14.62, 4.68], [1.45, 11.67, 13.56], [2.37, 12.23, 9.21], [13.61, 10.16, 9.88], [14.14, 1.27, 2.76], [11.63, 7.65, 0.71], [8.71, 13.5, 14.43]]}}, "density": {"method": "The volume that VASP's r²SCAN+rVV10 gave after the learned potential's quench.", "known_error": "It was about 4% under the measured density in 32 chalcogenide glasses and films.", "g_per_cm3": 5.67}, "thermal_conductivity": {"method": "Calculated by the harmonic theory of Allen and Feldman, in r²SCAN+rVV10 without spin, by our plane-wave PAW DFT code. That relaxed the cell's atoms again at its volume, to 0.003 eV/Å, and found its force constants by perturbation theory, at 300 eV and Γ. They were interpolated to 4×4×4 wavevectors. The long-ranged forces of the Born charges are left out in this cell, where the filled and empty levels at that k-point, which may be a defect's, lie within 0.5 eV, and the levels there are smeared by 0.05 eV. A mode's diffusivity sums its couplings to the others by the heat flux, and we gave that sum's delta function a Gaussian's standard deviation of 0.26 meV, which is four spacings of the lower half of the modes. The modes have Bose–Einstein statistics, and the structure is frozen at every temperature. Anharmonicity, the long free paths of sound waves, any electrons' heat and a film's interfaces are left out.", "known_error": "It usually reads low, and it failed its check on changes. For about 35 chalcogenide glasses and films at room temperature, it gave a median of about 0.75 of the measured value, and 0.6 to 1.15 for eight in ten. Most bulk selenides read about 0.7, as did Ge₂Sb₂Te₅, the best-measured film, while one laboratory's films and two Te-rich glasses mostly read high. It followed the changes among bulk Ge–Ga–Se glasses, but among like tellurides it did worse than assuming none. Other temperatures are unchecked, and many such glasses soften or crystallise below 600 K.", "cautions": ["Some of these results are doubtful; see the notes after them."], "at_300_k_w_per_m_k": 0.147, "along_x_y_and_z_at_300_k_w_per_m_k": [0.149, 0.155, 0.138], "by_temperature_w_per_m_k": {"100 K": 0.14, "150 K": 0.145, "200 K": 0.146, "250 K": 0.147, "300 K": 0.147, "400 K": 0.148, "500 K": 0.148, "600 K": 0.148}, "notes_on_the_results": {"cautions": ["In this cell, some interpolated modes away from Γ are imaginary, and are left out."]}}, "run_times": ["r²SCAN+rVV10 relaxation, perturbation theory and Allen–Feldman sums in our DFT code (100 atoms): 3,150 s on 16 vCPUs (AMD EPYC)."]}